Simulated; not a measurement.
{"fragment": "AlH", "formula": "AlH", "face": "Al₃Ti(110)", "about": "Part of a network of reactions for the thermal atomic layer deposition of Al3Ti on itself. The slab was cut from the crystal at rev-vdW-DF2's lattice (a = 3.833, c = 8.610 Å), and is 8.1 Å thick, with its lowest 57% of atoms held and Al outermost. In rev-vdW-DF2 it had the lowest surface energy of 23 endings of 9 low-index faces that aren't polar, each in its smallest cell, at chemical potentials midway between those of the film's equilibria with its two neighbouring solids. In rev-vdW-DF2's tests of this slab with Cl, CO and an adatom, a finer k-mesh than the energies' moved an energy of adsorption by up to 0.03 eV (1.9%), a wider cell (where the site was the same) by 0.007 eV (0.5%), and more held layers by 0.07 eV (4.5%), where the percentages are of those energies' mean size.", "method": "Plane-wave PAW DFT. rev-vdW-DF2 made the structures and vibrations, from starts that learned potentials proposed, and r²SCAN+rVV10, optB88-vdW and RPBE are single points on those structures. optB88-vdW is close kin to rev-vdW-DF2, so their agreement shows little, and RPBE has no dispersion, so it binds large fragments too weakly. A star marks what is adsorbed. Each fragment is alone in its cell on a clean face, where a film that grows is crowded and rough. Energies are electronic, with no zero-point energy unless they say so. The slab is Al66Ti18, with its lowest 48 atoms held, in a cell of 1.40 nm² by 25 Å, with a dipole correction. Its k-mesh is 2×2 shifted for structures and 3×3 shifted for energies, which are extrapolated from a Gaussian smearing of 0.2 eV. Each energy had a search for lower electronic states. rev-vdW-DF2's also tested for a magnet, and the other methods have spin only where it found one. Free molecules and solids were relaxed in rev-vdW-DF2 too, in cells and meshes of their own, and each method has one cutoff for them and the slab. Atoms count as bonded within 1.22 times the sum of their covalent radii plus 0.1 Å, and hollows of different stacking aren't told apart. Wavenumbers are with the slab held still, so by the reduced mass the stretch of a bond to one of its atoms is too low, by up to about half where that atom is much the lighter.", "search": "The learned potential PET-MAD relaxed 32 starts, which were made by docking it at random sites. It then tried 16 changes to the lowest. Another learned potential relaxed 48 more starts. DFT relaxed 5 of the proposed structures.", "known_errors": ["Against 9 binding energies of H, O and small molecules on Ru, Rh and Ir, derived from measurements, the mean absolute error was 0.33 eV (29% of the mean size) in rev-vdW-DF2, 0.49 (43%) in r²SCAN+rVV10, 0.33 (29%) in optB88-vdW and 0.29 (25%) in RPBE. In rev-vdW-DF2, all of them were too strong. RPBE's error is mostly that of NH₃ and two alkanes, which it binds too weakly or not at all. In rev-vdW-DF2, 7 differences between them of over 0.2 eV (0.61 on average) were 25% off, and 100% had the right sign. So rev-vdW-DF2 missed our pass mark (0.2 eV and 25%, with differences under 50% off and 85% right in sign). Trends between faces are barely tested. No measured case had a halogen, a precursor or a large ligand, or was on Mo or a compound.", "In all 26 whole reactions that were checked against tabulated enthalpies (of metal halides, carbonyls and RuO₄), all four methods put the way from the gaseous precursor to the film too far uphill, by a mean 1.6 to 1.9 eV a molecule (47% to 57% of the mean size). Their spread doesn't show this error, and how it's shared among the steps is unknown.", "A random 75 early fragments were searched again, about three times as hard and from another seed. In rev-vdW-DF2 that found a state over 0.1 eV lower (3% of a mean formation energy) in 6 of them, by at most 0.8 eV. The larger ones among them had had about 50 to 65 starts on PET-MAD, where later ones have 112."], "first_starts_that_became_something_else_on_PET-MAD": {"Al* + H*": 6}, "formation_energy_eV": {"reaction": "Al(solid) + 0.5 H2(g) → AlH*", "rev-vdW-DF2": -0.16, "r²SCAN+rVV10": -0.17, "optB88-vdW": -0.21, "RPBE": -0.05, "range": "0.16 eV, 108% of their mean size (0.05 eV without RPBE)", "signs": "agree"}, "in_rev-vdW-DF2": {"bonded": "Al to 4 Al and 1 Ti", "bonds_to_the_slab_Å": {"Al1–Ti(s)": [2.56], "Al1–Al(s)": [2.9, 2.9, 2.91, 2.91]}, "own_bonds_Å": {"Al1–H2": 1.6}, "bader_charge_e": -0.15, "bader_charges_e": {"Al1": 0.55, "H2": -0.7}, "work_function_eV": {"clean": 4.3, "with_it": 4.37}, "d_band_centre_of_the_bonded_atoms_when_clean_eV": 1.23, "largest_move_of_a_slab_atom_Å": 0.07, "wavenumbers_cm-1": "76 150 266 363 394 1835", "poses_and_their_eV_above_it_on_the_structures_mesh": [["Al to 4 Al and 1 Ti", 0.0], ["Al to 5 Al", 0.06], ["Al to 4 Al and 1 Ti; H to 1 Al", 0.35]], "structure_Å": "Al1 0.00 0.00 1.27; H2 0.01 0.00 2.87; Ti(s) -0.01 0.00 -1.29; Al(s) -1.41 -2.20 -0.01; Al(s) 1.39 2.20 -0.01; Al(s) 1.38 -2.20 -0.02; Al(s) -1.40 2.20 -0.02"}, "run_times": ["a search for a fragment's poses with the learned potential PET-MAD (86 atoms): 180 s on 16 vCPUs (Intel Xeon).", "relaxations with a learned potential, and not DFT (86 atoms): 7 s on one shared H100.", "rev-vdW-DF2 relaxation of a slab, 6 runs (84 to 86 atoms): 22 to 180 s each on 16 vCPUs (AMD EPYC, Intel Xeon).", "rev-vdW-DF2 single point on a slab, with a search for lower electronic states, 4 runs (84 to 86 atoms): 16 to 229 s each on 16 vCPUs (AMD EPYC, Intel Xeon).", "r²SCAN+rVV10 single point on a slab, with a search for lower electronic states, 2 runs (84 to 86 atoms): 87 to 522 s each on 16 vCPUs (AMD EPYC, Intel Xeon).", "optB88-vdW single point on a slab, with a search for lower electronic states, 2 runs (84 to 86 atoms): 23 to 135 s each on 16 vCPUs (AMD EPYC, Intel Xeon).", "RPBE single point on a slab, with a search for lower electronic states, 2 runs (84 to 86 atoms): 21 to 39 s each on 16 vCPUs (AMD EPYC, Intel Xeon).", "rev-vdW-DF2 force constants of an adsorbate by finite differences in the DFT code (86 atoms): 88 s on 16 vCPUs (AMD EPYC)."]}